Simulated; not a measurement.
{"formula": "KSn2VCl8", "space_group": "P-1", "property": "Mössbauer parameters", "of": {"nucleus": "119Sn"}, "method": {"name": "r²SCAN+rVV10", "program": "dft", "known_error": "In our tests its isomer shifts missed 27 measured ones by 0.12 mm/s on average, and its splittings were typically a quarter off, and too large for tin(II)."}, "notes": ["The parameters are for atoms at rest. Velocities are for the γ ray of 23.87 keV. They are calculated without the U, on the structure and in the magnetic order that r²SCAN+U+rVV10 gave. The splitting has the sign of eQVzz, for the excited level's tabulated quadrupole moment Q of −132 mb (Stone, IAEA, INDC(NDS)-0833, 2021).", "The hyperfine field rests on the calculated magnetic order, leaves out its orbital and dipolar parts, and isn't given as a value. At Sb in Pd₂MnSb it was 15% too large (Phys. Rev. C 13, OSTI 7362589).", "The isomer shift is against CaSnO₃ or SnO₂, from the density at the nucleus by a straight line that is fitted to the measured shifts of 27 sites. How well it ranks similar crystals hasn't been tested.", "Spin–orbit coupling is left out, which can move the gradients at and beside Sn. In our tests it moved some heavy elements' by next to nothing, and Bi's in Bi₂Se₃ by over half.", "The gradients are those of the magnetic state, whose order, uneven filling of the orbitals or slight distortion can give a site a gradient or an asymmetry that the structure's symmetry forbids.", "The remaining notes are on the crystal's structure and ground state.", "In our tests on five chlorides and bromides, the gap in r²SCAN with a U was up to 1.5 eV too narrow.", "r²SCAN+U+rVV10 can choose the wrong magnetic order, or give one to a crystal that really has none."], "caution": "The crystal's structure or ground state is in some doubt; see the notes after the results.", "values": {"sites": {"Sn": {"isomer_shift_mm_per_s": 3.96, "quadrupole_splitting_mm_per_s": 0.76, "Vzz_1e21_V_per_m2": -8.94, "asymmetry": 0.38, "Vzz_axis": "at 35° to its shortest bond (to Cl)", "contact_hyperfine_field_T": null}}}, "structure": {"cell": {"a": 6.354, "b": 6.49, "c": 8.19, "alpha": 87.18, "beta": 72.48, "gamma": 95.45}, "sites": [["K", "1a", 0, 0, 0], ["Sn", "2i", 0.3654, 0.4493, 0.2699], ["V", "1b", 0, 0, 0.5], ["Cl", "2i", 0.0986, 0.694, 0.6118], ["Cl", "2i", 0.2226, 0.1973, 0.6318], ["Cl", "2i", 0.2514, 0.5654, 0.0023], ["Cl", "2i", 0.3223, 0.0431, 0.2343]], "relaxed_in": "r²SCAN+U+rVV10 (U = 1 eV on V)", "starting_structure": "a calculated one from the Alexandria database"}, "ground_state": {"method": "r²SCAN+U+rVV10", "program": "dft", "energy_above_hull_meV_per_atom": 42, "magnetic_order": "ferromagnetic", "kind_of_order_is_decided_in_this_method": false}, "notes_on_the_results": {"notes": ["At Sn the calculation gives a contact hyperfine field of −2.0 T, counted as positive along the crystal's net spin moment.", "By Löwdin's projections, Sn's valence shell holds 1.91 s and 1.36 p electrons, of which the p orbital along the axis of Vzz holds 0.52 electrons, and the two across it 0.42 each on average. These counts move charge from anions to cations, so they compare only between sites with like neighbours, and to about 0.03 electron. In our tests an imbalance of under 0.2 electron followed the gradient poorly. In a few test crystals an s electron was worth about +3.6 mm/s of shift, and a p electron −0.4.", "The remaining notes are on the crystal's structure and ground state.", "The crystal's relaxation moved far from the starting structure.", "The magnetic order is undecided, since the lowest states are too close to rank with confidence.", "The gap depends on the order: in r²SCAN+U+rVV10 and on the same k-points, another state, with opposed spins and no net moment, has a gap that is 0.19 eV wider.", "The electrons with a U may settle in several states, and this is the lowest that a search found in this cell."]}, "run_times": {"this_property": ["r²SCAN+rVV10 single point, 3 runs (12 atoms, spin-polarised): from 22 s (36 k-points) to 51 s (120 k-points) on 16 vCPUs (Intel Xeon), summing to 2.0 min.", "r²SCAN+rVV10 single point with electric field gradients (12 atoms, 120 k-points, spin-polarised): 45 s on 16 vCPUs (Intel Xeon).", "Together these used 45 vCPU-minutes."]}}